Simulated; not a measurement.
{"formula": "C4H6Cl4Cu4N4", "space_group": "P2_1/c", "property": "spin–orbit splittings at the band edges", "method": {"name": "r²SCAN with spin–orbit coupling", "program": "dft", "known_error": "In our tests on 11 semiconductors with no atom heavier than tellurium, r²SCAN's split-off energies were typically 5% under the measured ones (in Carrier and Wei, arXiv:cond-mat/0403409), while its gaps are usually too narrow, and its spin splittings have had only one test against measurement (Sakano et al., arXiv:1205.3005)."}, "notes": ["The bands, and so the gap, were made self-consistent with spin–orbit coupling, with no atom moved.", "The crystal has an inversion, which with time reversal keeps every level twofold, so no band's spins are split.", "Coordinates of k are in the reciprocal axes of the conventional cell.", "The remaining notes are on the crystal's structure and ground state.", "r²SCAN binds monovalent Cu in halides too weakly against divalent Cu and the metal, by 0.3 to 0.5 eV for each Cu atom in our tests against measurement. So it makes the real CuCl, CuBr and CuI unstable, and halides with less Cu too stable.", "r²SCAN+rVV10 puts Cu's and Ag's filled d levels too high, so such a compound's gap is typically 0.6 to 1.1 eV too narrow, and can close."], "structure": {"cell": {"a": 6.801, "b": 6.106, "c": 13.474, "beta": 97.95}, "sites": [["Cu", "4e", 0.1032, 0.0949, 0.3389], ["Cu", "4e", 0.1721, 0.1468, 0.0493], ["C", "4e", 0.3987, 0.7083, 0.3417], ["C", "4e", 0.4566, 0.6339, 0.9241], ["N", "4e", 0.3384, 0.0389, 0.4308], ["N", "4e", 0.3815, 0.1763, 0.5103], ["H", "4e", 0.2579, 0.632, 0.3527], ["H", "4e", 0.375, 0.7101, 0.7689], ["H", "4e", 0.511, 0.5811, 0.3412], ["Cl", "4e", 0.1176, 0.1946, 0.7024], ["Cl", "4e", 0.1259, 0.7168, 0.5681]], "relaxed_in": "r²SCAN+rVV10", "starting_structure": "a measured one from the Crystallography Open Database"}, "values": {"r²SCAN_gap_without_the_coupling_eV": 0.48, "r²SCAN_gap_with_the_coupling_eV": 0.47, "valence_top_at": "zone-boundary point k = (0.5, 0, 0)", "conduction_bottom_at": "near k = (0, 0.29, 0)", "valence_spin_splitting_meV": 0, "valence_spin_splitting_coefficient_α_eV_Å": 0, "conduction_spin_splitting_meV": 0, "conduction_spin_splitting_coefficient_α_eV_Å": 0}, "ground_state": {"method": "r²SCAN+rVV10", "program": "dft", "energy_above_hull_meV_per_atom": 222, "magnetic_order": "none"}, "notes_on_the_results": {"notes": ["Without the coupling, neither edge is a threefold level that lies clear of the other bands, so no split-off energy is given."]}, "run_times": {"this_property": ["r²SCAN single point (44 atoms, 18 k-points): 21 s on 4 vCPUs (AMD EPYC).", "r²SCAN single point (44 atoms, 72 k-points): 19 s on 16 vCPUs (AMD EPYC).", "r²SCAN single point with band energies, 2 runs (44 atoms, 50 k-points): 17 s (bands at 23 k-points) and 41 s (bands at 93 k-points) on 16 vCPUs (AMD EPYC).", "r²SCAN+SOC single point with band energies (44 atoms, 32 k-points, with a search for the band edges over many further k-points): 39 s on 16 vCPUs (AMD EPYC).", "Together these used 32 vCPU-minutes."]}}